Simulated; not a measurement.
{"material": "amorphous SiO₂/largely crystalline HfO₂ with an oxide layer of 75% Yb and 25% Ti", "family": "dipole layers between amorphous silica and largely crystalline hafnia", "design": {"dopant": "Ti", "codopant": "Yb", "share": 75}, "added_cations_1e14_per_cm2": {"Ti": 1.81, "Yb": 5.44}, "method": "Learned potentials made this structure. NEP89 quenched the two films, and PET-MAD relaxed them, and then, with every mass set to 25 u, melted the middle of the stack at 5000 K, held it at 3200 K for 4.5 ps, cooled it to 1400 K in 9 ps and then to 100 K, and relaxed it. r²SCAN in VASP at 420 eV (PAW, Γ point, dipole correction) then relaxed it for up to 12 steps, towards 0.12 eV/Å. Atoms tagged 0 stayed where the potentials put them, and those tagged 2 moved as one body. A threshold shift is the vacuum step of a blank, which is the same stack with a layer of HfO₂, less this stack's. The learned potential is poor for open 4f shells, so it melted Lu in place of Yb, and only the DFT relaxation tells the two apart. There Yb is trivalent, with its 4f electrons held in the core, so their levels are left out of the gap. Our DFT code has no PAW file of Eu, Gd or Yb with 4f in the core, so VASP calculated these cells. The undoped ones are our DFT code's.", "check_against_measurements": "This method missed its check: for six elements, differences between mean shifts were 0.32 V off, where 0.25 was allowed and predicting no change gives 0.44. That supports a large change's direction, and not its size. The other quantities are unchecked. Measured with Ti alone, in other stacks: about +0.25 V for 1 nm of its oxide (Maeng et al., Applied Physics Letters 96, 082905, 2010). No measured shift was compared for Yb.", "limits": "There is no silicon channel, gate metal or fixed charge, and the layer was put at the interface by hand. The potentials have no explicit long-range electrostatics. PET-MAD's energies favour large dipoles more than r²SCAN's do, so it probably exaggerates differences between layers. The slab's free faces can set its gap. The melt's height is fixed by an assumed volume for each oxide, which the added thickness mostly repeats.", "note": "This is one small glass. Its step scatters from glass to glass by 0.6 to 1.2 V, depending on the layer, so only the mean of many is a prediction. A state's shares are of its weight inside VASP's PAW spheres, and another division would give other shares.", "zero_of_the_shifts": "The blank only adds HfO₂ to HfO₂, which should shift nothing, yet its vacuum step lies 0.26 ± 0.05 V from that of the stack with no layer, for an unknown cause. So the zero of these shifts is unsure by about that much, and those from the blank were mostly more negative than the measured ones. This layer's mean shift is negative from the blank and positive from the stack with no layer, so the calculation doesn't show which way it moves a threshold.", "threshold_shift_of_all_cells_V": {"mean": -0.137, "standard_error": 0.068, "cells": 126, "mean_from_the_stack_with_no_layer": 0.123}, "r2SCAN": {"vacuum_step_hafnia_less_silica_eV": -1.526, "slab_gap_eV": 3.285, "highest_filled_state_shares": {"O": 0.86, "Si": 0.0, "Hf": 0.0, "Yb": 0.14, "Ti": 0.0}, "lowest_empty_state_shares": {"O": 0.1, "Si": 0.0, "Hf": 0.04, "Yb": 0.01, "Ti": 0.86}, "threshold_shift_V": -0.164, "largest_force_left_eV_per_angstrom": 0.222, "dopants": {"Ti": {"effective_coordination_number": 4.33, "oxygen_bond_angstrom": 1.859, "share_of_its_oxygens_on_Si": 0.33, "share_of_its_oxygens_on_Hf": 0.56}, "Yb": {"effective_coordination_number": 5.38, "oxygen_bond_angstrom": 2.219, "share_of_its_oxygens_on_Si": 0.37, "share_of_its_oxygens_on_Hf": 0.67}}, "Si_O_Si_bridges": 43, "oxygens_on_one_Si": 10, "O_O_bonds": 0}, "structure_from_the_learned_potentials": {"cell_angstrom": [10.5, 10.5, 29.0], "elements": "O O O O O O O O O Si O O Si Si O Si Si Si O O O O O O O Si O O O O O Si O O O O O O O O O O Si Si Si O Si O O O Si O O O Si Si O O Si Si Si O Si O Si Si O O Si O Si Si O Hf O O O O O O O Hf Hf O O O Hf Hf O Hf O O O Hf Hf O Hf O O O Hf O O O O O O Hf O O O O Hf O O Hf O Hf Hf O O O O Hf O Hf O O O O O Hf O Hf Hf O Hf Hf O Hf O Hf O O O Yb O Yb Yb O Yb O O O O O Yb O O Ti Ti O O Yb O", "tags": "100100010010101110101101110110001101111000110010000000101110111110110000222121121221112121122211111112121211212221111122122112111222221221222122111111111111111111111", "positions_angstrom": [[1.902, 2.446, 10.527], [7.977, 2.748, 6.979], [0.426, 9.484, 7.561], [3.852, 8.871, 15.124], [2.584, 2.646, 5.851], [4.185, 0.449, 6.312], [9.515, 9.741, 5.374], [10.299, 6.249, 12.088], [2.039, 4.202, 7.878], [7.746, 1.691, 8.174], [0.214, 9.45, 12.479], [6.371, 1.012, 7.718], [2.414, 1.106, 9.619], [0.568, 9.525, 5.935], [5.656, 4.589, 13.152], [5.289, 5.031, 9.825], [1.386, 6.036, 11.626], [9.56, 9.828, 8.349], [6.36, 10.439, 10.438], [1.297, 8.131, 5.437], [8.512, 6.167, 10.216], [4.028, 0.812, 9.803], [8.597, 4.931, 5.737], [8.578, 0.457, 11.671], [7.601, 2.136, 9.728], [3.183, 1.453, 13.64], [0.085, 3.268, 6.349], [7.695, 6.04, 12.712], [5.646, 6.134, 10.998], [8.351, 9.051, 7.593], [9.152, 0.88, 8.179], [5.559, 10.349, 6.97], [4.367, 2.572, 13.348], [2.018, 7.316, 12.371], [2.138, 6.81, 7.613], [1.589, 10.389, 10.197], [9.667, 9.366, 9.883], [6.565, 2.149, 12.075], [1.929, 4.603, 12.192], [9.245, 4.48, 8.321], [2.243, 1.184, 8.004], [7.773, 6.522, 7.688], [8.786, 6.685, 11.704], [5.001, 7.723, 14.985], [9.147, 3.828, 6.813], [1.614, 5.299, 5.554], [5.373, 3.216, 12.229], [8.038, 7.598, 5.352], [1.598, 0.23, 5.602], [6.657, 4.666, 8.948], [1.607, 3.85, 6.359], [4.051, 5.562, 8.871], [10.165, 6.702, 6.717], [6.602, 9.758, 5.831], [7.274, 1.154, 10.986], [1.216, 6.734, 6.278], [3.305, 0.08, 12.908], [6.223, 8.173, 15.922], [4.963, 9.926, 9.739], [2.69, 1.112, 6.434], [6.081, 6.097, 12.562], [1.642, 5.928, 10.013], [9.423, 9.581, 11.473], [4.283, 8.765, 10.563], [1.281, 3.067, 11.913], [8.066, 5.465, 8.869], [4.874, 3.723, 10.764], [10.292, 3.298, 12.44], [8.619, 6.443, 6.316], [5.19, 9.317, 8.202], [2.451, 5.576, 8.626], [8.099, 9.102, 5.982], [5.577, 3.759, 21.831], [4.108, 7.26, 23.218], [2.812, 2.013, 23.593], [6.499, 5.21, 16.242], [5.254, 9.009, 23.644], [4.21, 5.392, 19.712], [9.627, 0.323, 17.804], [8.107, 3.761, 21.641], [6.959, 5.503, 19.976], [6.694, 5.509, 22.122], [1.443, 2.012, 22.118], [1.773, 1.924, 19.96], [9.521, 5.542, 19.936], [9.131, 5.017, 15.214], [1.444, 9.011, 22.116], [0.401, 5.462, 18.462], [0.005, 2.009, 23.645], [3.002, 0.194, 19.434], [1.117, 6.402, 14.818], [2.813, 9.014, 23.591], [2.811, 5.515, 23.592], [4.107, 0.259, 23.221], [8.398, 3.74, 19.647], [4.234, 1.878, 19.338], [3.093, 3.644, 19.45], [2.495, 4.311, 15.54], [1.748, 8.918, 19.671], [9.751, 7.078, 17.784], [5.757, 8.888, 18.228], [2.857, 7.261, 21.634], [4.287, 9.015, 19.707], [5.252, 5.509, 23.644], [1.607, 3.761, 18.107], [8.062, 5.512, 23.598], [9.305, 8.148, 14.877], [5.832, 2.021, 18.076], [0.327, 3.762, 21.832], [9.476, 9.021, 19.629], [0.328, 7.262, 21.831], [0.006, 9.011, 23.644], [9.358, 7.261, 23.224], [9.568, 3.977, 17.932], [6.982, 1.983, 19.97], [5.771, 5.491, 18.286], [4.595, 7.181, 18.005], [0.521, 8.259, 14.164], [4.106, 3.759, 23.222], [8.108, 0.261, 21.639], [9.528, 2.039, 19.584], [8.064, 2.013, 23.599], [8.109, 7.26, 21.64], [0.302, 2.041, 17.889], [1.706, 5.597, 20.008], [6.695, 2.011, 22.124], [6.964, 8.96, 19.944], [4.229, 10.263, 17.517], [7.051, 3.667, 18.171], [2.857, 0.261, 21.635], [5.579, 0.261, 21.832], [9.36, 0.26, 23.222], [0.329, 0.261, 21.828], [1.443, 5.513, 22.118], [3.156, 7.204, 19.487], [5.254, 2.01, 23.648], [6.695, 9.011, 22.121], [8.354, 0.266, 19.466], [5.581, 7.26, 21.83], [9.357, 3.76, 23.225], [8.063, 9.013, 23.596], [8.444, 7.298, 19.579], [2.855, 3.761, 21.637], [0.005, 5.511, 23.646], [1.794, 0.444, 17.725], [0.343, 9.082, 17.905], [4.205, 6.306, 15.375], [2.566, 9.214, 11.554], [8.11, 6.831, 15.994], [7.151, 7.212, 18.039], [4.827, 3.963, 15.464], [8.537, 8.265, 11.859], [5.493, 7.298, 13.465], [10.236, 2.516, 15.982], [6.828, 0.22, 18.048], [1.844, 2.28, 13.265], [8.159, 3.511, 16.242], [4.489, 3.856, 17.698], [1.327, 9.224, 15.767], [2.469, 6.028, 15.92], [2.983, 10.181, 16.122], [6.185, 2.404, 16.09], [3.203, 1.27, 15.268], [0.364, 3.983, 14.476], [1.976, 6.694, 17.667]]}, "structure_after_r2SCAN": {"cell_angstrom": [10.5, 10.5, 29.0], "elements": "O O O O O O O O O Si O O Si Si O Si Si Si O O O O O O O Si O O O O O Si O O O O O O O O O O Si Si Si O Si O O O Si O O O Si Si O O Si Si Si O Si O Si Si O O Si O Si Si O Hf O O O O O O O Hf Hf O O O Hf Hf O Hf O O O Hf Hf O Hf O O O Hf O O O O O O Hf O O O O Hf O O Hf O Hf Hf O O O O Hf O Hf O O O O O Hf O Hf Hf O Hf Hf O Hf O Hf O O O Yb O Yb Yb O Yb O O O O O Yb O O Ti Ti O O Yb O", "tags": "100100010010101110101101110110001101111000110010000000101110111110110000222121121221112121122211111112121211212221111122122112111222221221222122111111111111111111111", "positions_angstrom": [[1.894, 2.347, 10.407], [7.977, 2.748, 6.979], [0.426, 9.484, 7.561], [3.863, 8.661, 14.77], [2.584, 2.646, 5.851], [4.185, 0.449, 6.312], [9.515, 9.741, 5.374], [10.302, 6.224, 12.1], [2.039, 4.202, 7.878], [7.746, 1.691, 8.174], [0.206, 9.215, 12.407], [6.371, 1.012, 7.718], [2.423, 0.994, 9.587], [0.568, 9.525, 5.935], [5.62, 4.376, 13.013], [5.271, 4.95, 9.765], [1.38, 5.872, 11.619], [9.56, 9.828, 8.349], [6.371, 10.318, 10.43], [1.297, 8.131, 5.437], [8.552, 6.116, 10.215], [4.028, 0.713, 9.816], [8.597, 4.931, 5.737], [8.568, 0.352, 11.699], [7.595, 2.068, 9.75], [3.068, 1.237, 13.444], [0.085, 3.268, 6.349], [7.705, 5.843, 12.687], [5.662, 6.007, 10.937], [8.351, 9.051, 7.593], [9.152, 0.88, 8.179], [5.559, 10.349, 6.97], [4.211, 2.402, 13.132], [2.062, 7.09, 12.42], [2.138, 6.81, 7.613], [1.574, 10.276, 10.129], [9.619, 9.31, 9.869], [6.51, 1.998, 12.052], [1.881, 4.408, 12.1], [9.245, 4.48, 8.321], [2.243, 1.184, 8.004], [7.773, 6.522, 7.688], [8.758, 6.593, 11.711], [4.892, 7.422, 14.746], [9.147, 3.828, 6.813], [1.614, 5.299, 5.554], [5.295, 3.046, 12.077], [8.038, 7.598, 5.352], [1.598, 0.23, 5.602], [6.657, 4.666, 8.948], [1.607, 3.85, 6.359], [4.051, 5.562, 8.871], [10.165, 6.702, 6.717], [6.602, 9.758, 5.831], [7.275, 1.037, 10.974], [1.216, 6.734, 6.278], [3.283, -0.096, 12.681], [6.086, 7.717, 15.78], [4.958, 9.83, 9.751], [2.69, 1.112, 6.434], [6.091, 5.871, 12.474], [1.63, 5.904, 10.01], [9.387, 9.462, 11.462], [4.264, 8.628, 10.507], [1.204, 2.906, 11.751], [8.066, 5.465, 8.869], [4.841, 3.589, 10.617], [10.2, 3.151, 12.205], [8.619, 6.443, 6.316], [5.19, 9.317, 8.202], [2.451, 5.576, 8.626], [8.099, 9.102, 5.982], [5.51, 3.031, 21.426], [4.04, 6.531, 22.814], [2.744, 1.284, 23.188], [6.329, 4.603, 15.934], [5.186, 8.281, 23.239], [4.11, 4.725, 19.364], [9.567, -0.38, 17.422], [8.039, 3.032, 21.236], [6.887, 4.776, 19.605], [6.626, 4.781, 21.717], [1.375, 1.284, 21.714], [1.683, 1.232, 19.603], [9.436, 4.832, 19.564], [8.974, 4.468, 15.014], [1.377, 8.283, 21.711], [0.278, 4.758, 18.1], [-0.062, 1.281, 23.24], [2.914, -0.447, 19.09], [0.902, 5.884, 14.592], [2.745, 8.286, 23.186], [2.743, 4.787, 23.187], [4.04, -0.469, 22.816], [8.276, 3.036, 19.251], [4.138, 1.232, 19.021], [2.977, 2.979, 19.075], [2.405, 3.9, 15.314], [1.654, 8.261, 19.328], [9.632, 6.377, 17.434], [5.67, 8.225, 17.874], [2.79, 6.533, 21.229], [4.174, 8.352, 19.3], [5.184, 4.78, 23.239], [1.463, 3.054, 17.75], [7.994, 4.784, 23.193], [9.227, 7.642, 14.746], [5.694, 1.292, 17.712], [0.26, 3.034, 21.427], [9.38, 8.32, 19.23], [0.261, 6.533, 21.426], [-0.062, 8.283, 23.239], [9.29, 6.532, 22.819], [9.43, 3.298, 17.562], [6.892, 1.266, 19.582], [5.659, 4.814, 17.97], [4.492, 6.5, 17.663], [0.411, 7.795, 13.943], [4.038, 3.03, 22.817], [8.04, -0.467, 21.234], [9.419, 1.345, 19.176], [7.996, 1.284, 23.194], [8.041, 6.532, 21.235], [0.157, 1.376, 17.494], [1.621, 4.863, 19.614], [6.627, 1.283, 21.719], [6.883, 8.254, 19.565], [4.188, 9.783, 17.212], [6.912, 2.956, 17.801], [2.789, -0.467, 21.23], [5.512, -0.467, 21.427], [9.292, -0.469, 22.818], [0.261, -0.467, 21.423], [1.375, 4.784, 21.713], [3.062, 6.537, 19.122], [5.186, 1.282, 23.244], [6.628, 8.282, 21.716], [8.282, -0.432, 19.068], [5.514, 6.532, 21.426], [9.29, 3.032, 22.82], [7.995, 8.285, 23.192], [8.365, 6.598, 19.205], [2.787, 3.033, 21.232], [-0.063, 4.783, 23.241], [1.712, -0.161, 17.384], [0.279, 8.369, 17.553], [4.042, 6.028, 15.013], [2.497, 8.99, 11.453], [7.987, 6.25, 15.712], [7.033, 6.503, 17.714], [4.67, 3.404, 15.239], [8.468, 8.164, 11.854], [5.518, 7.115, 13.285], [10.098, 1.914, 15.617], [6.762, -0.465, 17.678], [1.698, 2.027, 13.08], [7.986, 2.856, 15.87], [4.352, 3.192, 17.39], [1.364, 8.626, 15.484], [2.355, 5.639, 15.613], [2.906, 9.821, 15.841], [6.002, 1.784, 15.743], [3.092, 1.007, 15.065], [0.257, 3.566, 14.303], [1.816, 6.137, 17.386]]}, "run_times": ["melt and quench of 2 cells with the learned potential PET-MAD, 64 runs (165 atoms): 2,220 to 6,643 s each on 4 vCPUs (AMD EPYC, Intel Xeon).", "r²SCAN relaxation in VASP, 127 runs (165 atoms): 1,233 to 15,288 s each on 16 vCPUs (AMD EPYC, Intel Xeon).", "HSE06 single point in VASP, 4 runs (165 atoms): 1,239 to 1,842 s each on 16 vCPUs (AMD EPYC, Intel Xeon)."]}